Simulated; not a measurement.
{"formula": "TiW7", "space_group": "Im-3m", "property": "core-level binding energy in X-ray photoemission", "of": {"line": "Ti 2p3/2"}, "method": {"name": "HSE06 without the valence electrons' spin–orbit coupling, with a core electron lifted to the Fermi level on one atom in a supercell of 32 atoms, and the valence electrons relaxed (ΔSCF)", "program": "dft", "known_error": "In our tests without moments, this calculation in HSE06 missed 25 measured lines of B to Ti by 0.45 eV on average, mostly on the low side."}, "notes": ["The energies are the calculation's own, with no measured line to set their scale. In the supercell, the DFT code's search for a lower state of the electrons was off. Satellites, vibrations and surfaces are left out."], "values": {"binding_energy_from_the_fermi_level_eV": 453.25, "counted_from": "the Fermi level"}, "structure": {"cell": {"a": 6.325}, "sites": [["Ti", "2a", 0, 0, 0], ["W", "6b", 0, 0.5, 0.5], ["W", "8c", 0.25, 0.25, 0.25]], "relaxed_in": "r²SCAN", "starting_structure": "an ordered model of a disordered alloy, made by putting other elements into a structure from the Materials Project or the Crystallography Open Database and relaxing it with the learned potential PET-OMat"}, "ground_state": {"method": "r²SCAN", "program": "dft", "energy_above_hull_meV_per_atom": 7, "magnetic_order": "none"}, "notes_on_the_results": {"notes": ["The same calculation in plain r²SCAN gives 456.01 eV. Part of that difference is the core's own, and alike in all of the element's crystals.", "The remaining notes are on the crystal's structure and ground state.", "The crystal lies 7 meV per atom above another structure of this formula, one from OQMD in space group P4/mmm."]}, "run_times": {"this_property": ["HSE06 single point (8 atoms, 256 k-points): 44 s on 16 vCPUs (AMD EPYC).", "HSE06 ΔSCF core-level binding energy from a ground state and a spin-polarised core-hole run (32 atoms, 4×4×4 k-mesh): 58 min on 16 vCPUs (AMD EPYC).", "r²SCAN single point (8 atoms, 256 k-points): 6 s on 4 vCPUs (AMD EPYC).", "r²SCAN ΔSCF core-level binding energy from a ground state and a spin-polarised core-hole run (32 atoms, 4×4×4 k-mesh): 40 s on 16 vCPUs (AMD EPYC).", "Together these used 16 vCPU-hours."]}}